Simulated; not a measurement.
{"property": "core-level binding energies and their shifts (XPS)", "surface": "amorphous Ta₂O₅ with 4.7 OH per nm²", "species": "What this step leaves on the surface.", "step": "First ligand exchange, on amorphous Ta₂O₅ with 4.7 OH per nm²: Ta(NtBu)(NEt₂)₃ binds at O–H and loses NEt₂ as HNEt₂", "equation": "O–H* + Ta(NtBu)(NEt₂)₃ → O–Ta(NtBu)(NEt₂)₂* + HNEt₂", "notation": "A star marks what is bound to the surface. NtBu is tert-butylimido and NEt₂ is diethylamido.", "molecules": ["Ta(NtBu)(NEt₂)₃, (tert-butylimido)tris(diethylamido)tantalum (TBTDET)", "HNEt₂, diethylamine"], "structure_from": "r²SCAN+rVV10 in our DFT code relaxed it, after a search with a learned potential. In that functional the step's energy is -2.10 eV, where a negative one is downhill. That doesn't show that the step occurs, and the product may have lower forms.", "series": ["Core levels after a step on several surfaces: Ta(NtBu)(NEt₂)₃ binds at X–H and loses NEt₂ as HNEt₂, changing the surface", "Core levels after a step on amorphous Ta₂O₅ with 4.7 OH per nm²: Ta(NtBu)(NEt₂)₃ loses one NEt₂ after another, the first as it arrives from the gas, changing the number of ligands already lost"], "slab": "The slab was cut from a glass that the learned potential PET-MAD-S 1.6 quenched from the melt, and that r²SCAN+rVV10 relaxed to zero stress. Its lower part is held, and carries three split water molecules. That potential placed the water, and annealed the slab, and r²SCAN+rVV10 then chose among several forms. Here its cell has 66 O, 25 Ta, 40 H, 12 C and 3 N in all, on 1.27 nm², which makes 0.79 of the added species per nm². This is one patch of 1.3 nm² of one glass, whose sites differ from each other and from other patches'. The clean face is metastable, as a rearranged form of a slab of 102 atoms lies about 1.0 eV lower in r²SCAN+rVV10.", "definition": "A binding energy is the energy that takes one electron out of that atom's core shell, with the other electrons relaxed and the nuclei held, as in the main line of an X-ray photoelectron spectrum (XPS). It counts from the clean face's vacuum level, with the substrate's own lines held where they are on the clean face, as spectra are aligned in practice. A measured spectrum counts from the sample's Fermi level, and so lies several eV lower, so it's the distances between the lines here, the substrate's included, that compare with one. A shift is this line less the other, so that a positive one is a higher binding energy. Its initial-state part is the change in the depth of the shell's Kohn–Sham level without a hole, and its final-state part is the rest, which is negative where the hole is better screened. Satellites, multiplets and vibrations are left out.", "method": "Plane-wave PAW DFT in VASP 6.6.1, in r²SCAN, HSE06 and PBEsol, all on that one structure, with a cutoff of 450 eV, real-space projectors, Gaussian smearing of 0.05 eV, the Γ point, and the Coulomb kernel cut off across the vacuum. The PAW files are O, Ta_pv, H, C and N_GW. Each energy is the difference of two self-consistent total energies, with and without the hole (ΔSCF). The hole is spherical and has no spin, and the rest of the core is frozen. The runs have no spin. The electron leaves the slab. Our own classical correction turns the thin slab, with a hole in every cell, into a thick solid with one hole. It treats the hole as a charge in a layered dielectric (after Komsa and Pasquarello, Phys. Rev. Lett. 110, 095505, 2013), whose permittivity is the slab's own answer to a field in r²SCAN. With a hole the bands' fillings are held, with few or no empty bands, so VASP's warnings of too few bands and of their order are expected. The energy is minimised until a step gains under 3 meV, or for at most 16 steps (twice, if those still gain over 30), in PBEsol from the ground state's orbitals, and then in each other functional from the last one's. That aims at the state which grows out of the ground state, though where the hole pulls an empty level down, electrons can drift into it. Charges are Bader's, from critic2, and count the hole's own. They're only a rough guide to a shift, since a hole makes its atom's basin swell, and the border between two atoms of one element moves easily. So a species' gain of Bader electrons overstates what the hole draws from the slab, most of all where its atom is bonded to the surface. A bond here is a distance within about 0.4 Å of the sum of two covalent radii.", "scale": "The calculation gives only differences, so each functional is made to match one measured line of each element, which no shift depends on: Ta 4f7/2 at 21.6 eV from the Fermi level in tantalum (as given by the X-Ray Data Booklet), with HSE06 made to match r²SCAN on TaCl5 gas instead; N 1s at 405.52 eV in NH3 gas (as given by Jana and Herbert, 2023); C 1s at 290.84 eV in CH4 gas (as given by Wang and Chong, 2025); O 1s at 539.9 eV in H2O gas (as given by Ozaki et al., 2016). ", "known_errors": "Our lab check was on OH, water and small molecules on oxides, half of them on TiO₂. r²SCAN missed 14 measured shifts between two lines of one element in one sample by 0.30 eV on average, or 11% of their mean size (HSE06 by 0.31 eV and PBEsol by 0.29 eV), and by 1.1 at most, and had the right sign in 14 of the 14 of 0.2 eV or more. It missed 4 distances between lines of unlike elements by 0.34 eV on average, or 0.16% (HSE06 by 0.26 eV and PBEsol by 0.53 eV), and by 0.5 at most. That met our own marks. It had no case like this one, with such a species on this sort of substrate, so these values' errors may be larger. A transition metal's own line in a compound is less sure: r²SCAN missed 6 measured shifts of Ti, Cr, Fe and Co between gases by 0.45 eV on average, or 18% (HSE06 by 0.30 eV). The scale of Ta is set in a metallic crystal, and carries over to other materials less well. On such scales r²SCAN's binding energies of gases were off from measurements by -0.1 to +0.1 eV for Sn, -1.2 to -0.3 eV for Ti, -1.1 to -0.3 eV for Cr, +0.3 to +0.4 eV for Fe and +0.2 to +0.9 eV for Co (at most 0.3%), and no other element was tested. A distance between such a line and another element's has that error too, and shifts between like compounds should be surer. On the molecules by which we chose the PAW files, r²SCAN's shifts differed on average from those of all-electron PySCF, whose whole core relaxes, by 0.19 eV for Ta (6%; 3 molecules; 0.07 eV in the final-state part alone), 0.04 eV for N (1%; 8 molecules; 0.02 eV in the final-state part alone), 0.05 eV for C (1%; 10 molecules; 0.03 eV in the final-state part alone) and 0.03 eV for O (2%; 8 molecules; 0.05 eV in the final-state part alone). In tests on a few insulators and semiconductors, a line moved by 0.03 eV on average and 0.16 at most with the holes twice as far apart, at the same coverage (21 holes, in PBEsol); by 0.03 eV on average and 0.10 at most with a thicker slab (9 holes, in PBEsol); by 0.01 eV on average and 0.08 at most with a finer k-mesh (15 holes, in PBEsol); by 0.03 eV on average and 0.13 at most with a cutoff of 600 eV and exact projectors (9 holes, in r²SCAN). Between our thin slabs of one compound, the distance of the substrate's own lines from each other varies by up to about 0.4 eV (0.7 in SrTiO₃). No shift of a surface species from a free molecule was checked against measurements, and such a one also has the error of the face's vacuum level. The lines are for this coverage, and include the field of the species in the other cells. In three PBEsol tests outside metals, a quarter of the coverage moved a line by 0.14 to 0.37 eV, or 14 to 27% of the species' change to the vacuum level. A line also depends on its structure: bonds 0.02 Å shorter moved one molecule's Hf 4f by 0.22 eV.", "substrate": {"about": "Its own lines are of a hole on one atom near the clean slab's middle, which is only 6 Å under its outermost atoms, moved by their initial-state shifts to the mean of that element's atoms there.", "binding_energy_eV": {"Ta 4f7/2": {"r²SCAN": 31.09, "HSE06": 31.19, "PBEsol": 30.48}, "O 1s": {"r²SCAN": 535.23, "HSE06": 535.32, "PBEsol": 535.34}}, "standard_deviation_of_those_atoms'_levels_in_r²SCAN_eV": {"Ta": 0.24, "O": 0.39}, "electronic_permittivity_in_the_slab's_middle_in_r²SCAN": 4.7, "change_of_the_vacuum_level_from_the_clean_face's_in_r²SCAN_eV": 0.19}, "lines": [{"line": "Ta 4f7/2", "atom": "Ta1", "which_is": "Ta in C12H29N3Ta, bonded to 3 N, and to 2 O of the surface", "atoms_like_it_with_itself": 1, "bond_lengths_ang": {"N": [1.8, 1.98, 2.01], "surface O": [2.14, 2.16]}, "height_over_the_clean_face's_outermost_heavy_atom_ang": -0.2, "binding_energy_eV": {"r²SCAN": 28.35, "HSE06": 28.24, "PBEsol": 27.91}, "shifts": [{"from": "the substrate's own line", "eV": {"r²SCAN": -2.74, "HSE06": -2.95, "PBEsol": -2.57}, "initial-state_part_in_r²SCAN_eV": -2.78, "final-state_part_in_r²SCAN_eV": 0.04}, {"from": "free Ta(NtBu)(NEt2)3's Ta bonded to 4 N", "eV": {"r²SCAN": -0.49, "HSE06": -0.48, "PBEsol": -0.54}, "initial-state_part_in_r²SCAN_eV": 0.29, "final-state_part_in_r²SCAN_eV": -0.78}], "in_r²SCAN": {"bader_charge_without_and_with_the_hole_e": [2.52, 2.32], "species'_gain_of_bader_electrons_with_the_hole": 0.23, "correction_for_the_hole's_images_already_included_eV": 2.81}}, {"line": "N 1s", "atom": "N2", "which_is": "N in C12H29N3Ta, bonded to C and Ta", "atoms_like_it_with_itself": 1, "bond_lengths_ang": {"C": [1.44], "Ta": [1.8]}, "height_over_the_clean_face's_outermost_heavy_atom_ang": 0.3, "binding_energy_eV": {"r²SCAN": 400.43, "HSE06": 400.5, "PBEsol": 400.66}, "shifts": [{"from": "free Ta(NtBu)(NEt2)3's N bonded to C and Ta", "eV": {"r²SCAN": -1.13, "HSE06": -1.11, "PBEsol": -1.12}, "initial-state_part_in_r²SCAN_eV": -0.29, "final-state_part_in_r²SCAN_eV": -0.84}], "in_r²SCAN": {"bader_charge_without_and_with_the_hole_e": [-1.27, -1.14], "species'_gain_of_bader_electrons_with_the_hole": 0.17, "correction_for_the_hole's_images_already_included_eV": 2.8}}, {"line": "C 1s", "atom": "C3", "which_is": "C in C12H29N3Ta, bonded to N and 3 C", "atoms_like_it_with_itself": 1, "bond_lengths_ang": {"N": [1.44], "C": [1.53, 1.53, 1.54]}, "height_over_the_clean_face's_outermost_heavy_atom_ang": 0.3, "binding_energy_eV": {"r²SCAN": 289.85, "HSE06": 289.94, "PBEsol": 289.95}, "shifts": [{"from": "free Ta(NtBu)(NEt2)3's C bonded to N and 3 C", "eV": {"r²SCAN": -0.96, "HSE06": -0.95, "PBEsol": -0.99}, "initial-state_part_in_r²SCAN_eV": -0.12, "final-state_part_in_r²SCAN_eV": -0.84}], "in_r²SCAN": {"bader_charge_without_and_with_the_hole_e": [0.49, -0.66], "species'_gain_of_bader_electrons_with_the_hole": 0.12, "correction_for_the_hole's_images_already_included_eV": 2.81}}, {"line": "N 1s", "atom": "N4", "which_is": "N in C12H29N3Ta, bonded to 2 C and Ta", "atoms_like_it_with_itself": 2, "bond_lengths_ang": {"C": [1.46, 1.47], "Ta": [2.01]}, "height_over_the_clean_face's_outermost_heavy_atom_ang": 1.1, "binding_energy_eV": {"r²SCAN": 401.77, "HSE06": 401.81, "PBEsol": 401.93}, "shifts": [{"from": "free Ta(NtBu)(NEt2)3's N bonded to 2 C and Ta", "eV": {"r²SCAN": -1.05, "HSE06": -1.04, "PBEsol": -1.06}, "initial-state_part_in_r²SCAN_eV": -0.2, "final-state_part_in_r²SCAN_eV": -0.85}], "in_r²SCAN": {"bader_charge_without_and_with_the_hole_e": [-1.26, -1.18], "species'_gain_of_bader_electrons_with_the_hole": 0.14, "range_of_the_like_atoms'_initial-state_shifts_from_this_one_eV": [0.0, 0.07], "correction_for_the_hole's_images_already_included_eV": 2.89}}, {"line": "C 1s", "atom": "C5", "which_is": "C in C12H29N3Ta, bonded to 2 H, N and C", "atoms_like_it_with_itself": 4, "bond_lengths_ang": {"H": [1.09, 1.1], "N": [1.46], "C": [1.52]}, "height_over_the_clean_face's_outermost_heavy_atom_ang": 0.6, "binding_energy_eV": {"r²SCAN": 289.48, "HSE06": 289.52, "PBEsol": 289.48}, "shifts": [{"from": "free Ta(NtBu)(NEt2)3's C bonded to 2 H, N and C (the mean of 6 such atoms, at 290.82 eV in r²SCAN, which lie from 290.63 to 291.03)", "eV": {"r²SCAN": -1.34, "HSE06": -1.34, "PBEsol": -1.36}, "initial-state_part_in_r²SCAN_eV": -0.48, "final-state_part_in_r²SCAN_eV": -0.86}], "in_r²SCAN": {"bader_charge_without_and_with_the_hole_e": [0.5, -0.72], "species'_gain_of_bader_electrons_with_the_hole": 0.1, "range_of_the_like_atoms'_initial-state_shifts_from_this_one_eV": [-0.03, 0.27], "correction_for_the_hole's_images_already_included_eV": 2.85}}, {"line": "C 1s", "atom": "C6", "which_is": "C in C12H29N3Ta, bonded to 3 H and C", "atoms_like_it_with_itself": 7, "bond_lengths_ang": {"H": [1.09, 1.09, 1.09], "C": [1.53]}, "height_over_the_clean_face's_outermost_heavy_atom_ang": -0.7, "binding_energy_eV": {"r²SCAN": 288.77, "HSE06": 288.8, "PBEsol": 288.76}, "shifts": [{"from": "free Ta(NtBu)(NEt2)3's C bonded to 3 H and C (the mean of 6 such atoms, at 290.05 eV in r²SCAN, which lie from 289.90 to 290.23)", "eV": {"r²SCAN": -1.28, "HSE06": -1.27, "PBEsol": -1.3}, "initial-state_part_in_r²SCAN_eV": -0.24, "final-state_part_in_r²SCAN_eV": -1.04}], "in_r²SCAN": {"bader_charge_without_and_with_the_hole_e": [0.01, -1.09], "species'_gain_of_bader_electrons_with_the_hole": 0.07, "range_of_the_like_atoms'_initial-state_shifts_from_this_one_eV": [-0.16, 0.32], "correction_for_the_hole's_images_already_included_eV": 2.72}}, {"line": "O 1s", "atom": "O7", "which_is": "surface O bonded to H and Ta, and to Ta of the species", "atoms_like_it_with_itself": 1, "bond_lengths_ang": {"H": [0.97], "Ta": [2.1], "species Ta": [2.16]}, "height_over_the_clean_face's_outermost_heavy_atom_ang": -2.2, "binding_energy_eV": {"r²SCAN": 536.08, "HSE06": 536.11, "PBEsol": 536.05}, "shifts": [{"from": "the substrate's own line", "eV": {"r²SCAN": 0.85, "HSE06": 0.8, "PBEsol": 0.7}, "initial-state_part_in_r²SCAN_eV": 0.06, "final-state_part_in_r²SCAN_eV": 0.79}], "in_r²SCAN": {"bader_charge_without_and_with_the_hole_e": [-1.32, -0.85], "correction_for_the_hole's_images_already_included_eV": 2.58}}, {"line": "O 1s", "atom": "O8", "which_is": "surface O bonded to Ta, and to Ta of the species", "atoms_like_it_with_itself": 1, "bond_lengths_ang": {"Ta": [1.82], "species Ta": [2.14]}, "height_over_the_clean_face's_outermost_heavy_atom_ang": -1.3, "binding_energy_eV": {"r²SCAN": 534.27, "HSE06": 534.27, "PBEsol": 534.39}, "shifts": [{"from": "the substrate's own line", "eV": {"r²SCAN": -0.96, "HSE06": -1.04, "PBEsol": -0.95}, "initial-state_part_in_r²SCAN_eV": -0.87, "final-state_part_in_r²SCAN_eV": -0.09}], "in_r²SCAN": {"bader_charge_without_and_with_the_hole_e": [-1.14, -0.71], "correction_for_the_hole's_images_already_included_eV": 2.59}}], "agreement_of_the_functionals": {"shifts_whose_sign_they_agree_on": 9, "shifts_whose_sign_they_disagree_on": 0, "their_mean_span": "0.09 eV, or 7% of the shifts' mean size"}, "clean_face's_top_atoms'_binding_energies_in_r²SCAN_eV": ["O bonded to H and Ta, 1.2 Å deep: 535.55", "O bonded to H and Ta, 0.3 Å deep: 537.35", "Ta bonded to 5 O, 3.6 Å deep: 30.95", "O bonded to H and 2 Ta, 1.8 Å deep: 536.95", "O bonded to 2 Ta, 3.0 Å deep: 535.31", "Ta bonded to 6 O, 2.8 Å deep: 30.89", "O bonded to 3 Ta, 2.8 Å deep: 535.59"], "structure": {"about": "In Å, with z along the outward normal. The atoms with lines are numbered, and the rest of the species and the slab's nearest atoms follow.", "cell_ang": [[11.128, 0.0, 0.0], [-0.443, 11.412, 0.0], [0.0, 0.0, 27.0]], "atoms": ["Ta1 0.00 0.00 0.00", "N2 -0.38 -1.70 0.48", "C3 -0.62 -3.11 0.55", "N4 1.53 0.36 1.26", "C5 -2.94 0.30 0.78", "C6 -2.41 3.15 -0.45", "O7 -0.09 -0.73 -2.04", "O8 0.68 1.72 -1.07", "C 0.53 -3.83 1.26", "C -0.75 -3.68 -0.88", "C -1.94 -3.37 1.30", "H 1.47 -3.67 0.73", "H 0.34 -4.91 1.30", "H 0.63 -3.46 2.28", "H -0.94 -4.76 -0.85", "H 0.19 -3.53 -1.42", "H -1.57 -3.21 -1.43", "H -2.76 -2.87 0.79", "H -1.87 -2.99 2.32", "H -2.15 -4.44 1.34", "C -1.71 2.40 0.68", "N -1.66 0.95 0.49", "C -3.16 0.04 2.26", "H -2.46 4.22 -0.23", "H -3.43 2.78 -0.60", "H -1.87 3.02 -1.39", "H -2.20 2.63 1.64", "H -0.68 2.78 0.77", "H -3.76 0.90 0.37", "H -2.97 -0.65 0.24", "H -3.15 0.97 2.84", "H -4.13 -0.44 2.43", "H -2.38 -0.61 2.65", "C 1.09 -0.56 3.54", "C 1.96 -0.59 2.29", "C 2.21 1.64 1.42", "C 3.63 1.63 0.85", "H 1.48 -1.23 4.31", "H 0.08 -0.86 3.28", "H 1.05 0.45 3.96", "H 1.95 -1.60 1.87", "H 3.01 -0.38 2.57", "H 1.63 2.42 0.91", "H 2.24 1.92 2.48", "H 4.11 2.61 0.98", "H 4.27 0.90 1.36", "H 3.62 1.36 -0.20", "H -0.21 -1.68 -1.90", "Ta 1.32 2.51 -2.58", "H 3.36 3.14 -1.13", "Ta -0.89 -0.10 -3.87", "O 2.99 1.25 -2.53", "H 5.77 4.30 -0.84", "O 0.36 1.25 -3.66", "O -5.30 -1.79 -0.12", "H 2.86 4.93 0.71", "H -5.37 -2.38 0.63", "O 0.23 4.07 -2.73", "O 0.46 7.70 -4.05", "O -1.83 -2.06 -3.93", "O 1.74 6.19 -2.32", "O 6.03 2.48 -2.79", "O -2.44 0.64 -2.86", "O 2.75 3.71 -1.61", "O 0.30 -1.40 -4.82", "Ta 0.36 5.76 -3.68", "O 3.29 5.62 0.20", "O -1.48 6.29 -4.01", "O -4.35 -2.81 -3.00", "O 5.36 4.75 -1.59", "Ta 3.85 -0.03 -3.45"]}, "run_times": ["the ground state of a slab in VASP, in PBEsol and then r²SCAN and then HSE06, with its answer to a field (146 atoms): 2,392 s on 16 vCPUs (AMD EPYC).", "a core hole of a slab in VASP, in PBEsol and then r²SCAN and then HSE06, 8 runs (146 atoms): 956 to 1,341 s each on 16 vCPUs (AMD EPYC, Intel Xeon)."]}